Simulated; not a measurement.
{"formula": "CePdTl", "space_group": "P-62m", "property": "surface energy and work function", "of": {"face": "(1 0 -1 0)", "terminations": ["Tl, with Pd at 0.50 Å beneath it as cut", "CePdTl, with Tl at 1.78 Å beneath it as cut"]}, "method": {"name": "r²SCAN on a slab", "program": "dft"}, "notes": ["The slab's two sides differ, so its energy and stress are their means, and any pair of numbers is in the order of the terminations.", "The slab is bare and stoichiometric. A learned potential (PET-OMat) chose its cut and starting positions, from which r²SCAN relaxed it, with its middle held.", "The values leave out spin–orbit coupling.", "The remaining notes are on the crystal's structure and ground state.", "r²SCAN leaves the 4f electron of trivalent Ce at the Fermi level, which can make an insulator a metal. A partly filled 4f shell has several states in r²SCAN, and a calculation can end in one that is up to 0.1 eV per atom above the lowest.", "r²SCAN can give a metal moments that are too large, or that the real one lacks, and can choose the wrong order."], "caution": "Some of these results are doubtful; see the notes after them.", "structure": {"cell": {"a": 7.914, "c": 3.966}, "sites": [["Ce", "3f", 0.4079, 0, 0], ["Pd", "1a", 0, 0, 0], ["Pd", "2d", "1/3", "2/3", 0.5], ["Tl", "3g", 0.7401, 0, 0.5]], "relaxed_in": "r²SCAN", "starting_structure": "a measured one from the Crystallography Open Database", "slab": {"atoms": 36, "thickness_A": 13.7, "surface_cell": {"a": 7.91, "b": 7.93, "gamma": 90.0}}}, "values": {"mean_surface_energy_J_per_m2": null, "work_function_eV": null}, "ground_state": {"method": "r²SCAN", "program": "dft", "energy_above_hull_meV_per_atom": 0, "magnetic_order": "antiferromagnetic", "kind_of_order_is_decided_in_this_method": false}, "notes_on_the_results": {"notes": ["Those differ slightly, which adds to the error of any difference between the runs, and can by itself fail a check.", "The slab, or the cell that it's set against, may not have kept the crystal's state of spins and orbitals. So its figures are unreliable, and none is given as a value.", "The cut breaks 12.7 Ce–Tl (3.46 Å), 9.6 Ce–Pd (3.11 to 3.23 Å) and 9.6 Pd–Tl (2.86 to 2.97 Å) bonds per nm², for the two new faces together.", "The remaining notes are on the crystal's structure and ground state.", "Learned potentials relaxed some other structures of this formula and put them higher, and DFT didn't calculate them, so one may still be lower.", "The magnetic order is undecided, since the lowest states are too close to rank with confidence.", "Spin–orbit coupling takes the ground state's density of states at the Fermi level from 0.86 to 1.25 per eV per atom. So large a change may come from a sharp peak, and is then unreliable."], "on_the_method": {"known_error": "None applies, since it gives no value."}}, "run_times": {"this_property": ["The learned potential PET-OMat, first guess at the structure, which DFT may not use (18 atoms): 10 s on 4 vCPUs (Intel Xeon).", "The learned potential PET-OMat, screening and relaxations of candidate slabs, 3 runs (at most 96 atoms): from 60 s (1 face) to 2.7 min (8 faces) on 16 vCPUs, summing to 5.0 min.", "r²SCAN relaxation in a fixed cell, 2 runs (spin-polarised, cell with vacuum): 25 min (36 atoms, 25 k-points, 8 steps) and 28 min (54 atoms, 15 k-points, 10 steps) on 16 vCPUs (AMD EPYC).", "r²SCAN single point, 3 runs (spin-polarised): from 8.9 min (36 atoms, 49 k-points, cell with vacuum) to 31 min (54 atoms, 28 k-points, cell with vacuum) on 16 vCPUs (AMD EPYC), summing to 50 min.", "r²SCAN relaxation in a fixed cell, with its SCF unconverged, 4 runs (spin-polarised, cell with vacuum): from 15 min (36 atoms, 25 k-points) to 2.3 h (54 atoms, 15 k-points) on 16 vCPUs (AMD EPYC), summing to 4.3 h.", "r²SCAN relaxation in a fixed cell, out of memory (54 atoms, 15 k-points, spin-polarised, cell with vacuum): 2 s on 32 vCPUs (Intel Xeon).", "r²SCAN relaxation in a fixed cell, 2 runs (36 atoms, 25 k-points, spin-polarised, cell with vacuum): 84 min (5 steps) and 2.7 h (6 steps) on 32 vCPUs.", "r²SCAN single point, with its SCF unconverged, 3 runs (spin-polarised): from 20 min (18 atoms, 490 k-points) to 57 min (36 atoms, 49 k-points, cell with vacuum) on 16 vCPUs (AMD EPYC), summing to 1.8 h.", "r²SCAN single point, 3 runs (spin-polarised): from 14 min (18 atoms, 490 k-points) to 2.2 h (36 atoms, 49 k-points, cell with vacuum) on 32 vCPUs, summing to 3.4 h.", "r²SCAN single point (18 atoms, 441 k-points, spin-polarised): 11 min on 16 vCPUs (AMD EPYC).", "Together these used 371 vCPU-hours.", "These runs were for 5 cuts of its faces together."]}}